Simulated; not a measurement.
{"formula": "BaMg9Ag2", "space_group": "I4_1/amd", "property": "electric field gradients and quadrupole couplings", "method": {"name": "r²SCAN", "program": "dft", "known_error": "In our tests on 74 crystals, 83 quadrupole couplings of various elements lay typically 10% from the measured ones, and within 25% four times in five, though small ones can be far off."}, "notes": ["The gradients are for atoms at rest. Vzz is the tensor's principal value of largest size. A coupling is the size of eQVzz/h, for the isotope's tabulated quadrupole moment Q (Stone, IAEA, INDC(NDS)-0833, 2021). A site's number counts its element's sites in the structure's order."], "caution": "Some of these results are doubtful; see the notes after them.", "structure": {"origin_choice": 2, "cell": {"a": 12.117, "c": 7.842}, "sites": [["Ba", "4a", 0, 0.75, 0.125], ["Mg", "4b", 0, 0.25, 0.375], ["Mg", "32i", 0.124, 0.0488, 0.1935], ["Ag", "8d", 0, 0, 0.5]], "relaxed_in": "r²SCAN", "starting_structure": "a calculated one from the Alexandria database"}, "values": {"sites": {"Ba": {"Vzz_1e21_V_per_m2": -1.92, "asymmetry": 0.0, "isotope": "137Ba", "quadrupole_coupling_size_MHz": 10.9, "highest_NQR_line_MHz": 5.46}, "Mg1": {"Vzz_1e21_V_per_m2": 0.36, "asymmetry": 0.0, "Vzz_axis": "along c", "isotope": "25Mg", "quadrupole_coupling_size_MHz": 1.75, "highest_NQR_line_MHz": 0.525}, "Mg2": {"Vzz_1e21_V_per_m2": -0.73, "asymmetry": 0.64, "Vzz_axis": "towards a neighbouring Mg", "isotope": "25Mg", "quadrupole_coupling_size_MHz": 3.49, "highest_NQR_line_MHz": 0.98}, "Ag": {"Vzz_1e21_V_per_m2": 2.5, "asymmetry": 0.58}}}, "ground_state": {"method": "r²SCAN", "program": "dft", "energy_above_hull_meV_per_atom": 0, "magnetic_order": "none"}, "notes_on_the_results": {"notes": ["At Ba and Ag, a coarser mesh of k-points may change the gradient by up to a quarter, or by 0.04 × 10²¹ V/m² where it is small."]}, "run_times": {"this_property": ["r²SCAN single point with electric field gradients, 2 runs (24 atoms): 16 s (160 k-points) and 17 s (320 k-points) on 16 vCPUs (AMD EPYC)."]}}